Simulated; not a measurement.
{"formula": "FePd2Au3", "space_group": "P-1", "property": "altermagnetism and spin splitting", "method": {"name": "r²SCAN", "program": "dft", "known_error": "Its classing of a given order agreed with a second analysis for all 137 antiferromagnets in our tests, so it is as sure as the calculated order and structure."}, "notes": ["The values leave out spin–orbit coupling.", "The remaining notes are on the crystal's structure and ground state.", "r²SCAN puts the magnetic metals Cr, Fe and Co too low in energy beside many of their compounds, so one that has been made can seem unstable, most of all where that element is among its competing phases.", "r²SCAN can give a metal moments that are too large, or that the real one lacks, and can choose the wrong order."], "caution": "The crystal's structure or ground state is in some doubt; see the notes after the results.", "values": {"is_altermagnet": false, "largest_spin_moment_within_a_sphere_μB": 3.45}, "structure": {"cell": {"a": 4.891, "b": 6.295, "c": 6.351, "alpha": 83.28, "beta": 81.8, "gamma": 81.7}, "sites": [["Fe", "2i", 0.1177, 0.3003, 0.4634], ["Pd", "2i", 0.1239, 0.6201, 0.1414], ["Pd", "2i", 0.3745, 0.8766, 0.3812], ["Au", "2i", 0.1191, 0.9637, 0.7832], ["Au", "2i", 0.368, 0.5424, 0.7042], ["Au", "2i", 0.3739, 0.2114, 0.0457]], "relaxed_in": "r²SCAN", "starting_structure": "a calculated one from the Alexandria database"}, "ground_state": {"method": "r²SCAN", "program": "dft", "energy_above_hull_meV_per_atom": 32, "magnetic_order": "antiferromagnetic", "kind_of_order_is_decided_in_this_method": false}, "notes_on_the_results": {"notes": ["In the calculated order, spins are parallel out to 6.29 Å, and opposed in all of the Fe–Fe pairs at 6.32 Å and in all at 6.35 Å. The real crystal's pattern can be another.", "It isn't an altermagnet, since a translation takes one spin's atoms to the other's, which makes the two spins' bands the same at every k-point. None of the orders that were searched is one.", "The remaining notes are on the crystal's structure and ground state.", "The magnetic order is undecided, since the lowest states are too close to rank with confidence."]}}